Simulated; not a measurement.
{"formula": "Rb3TcH8", "space_group": "I-42m", "property": "spin–orbit splittings at the band edges", "method": {"name": "r²SCAN with spin–orbit coupling", "program": "dft", "known_error": "In our tests on 11 semiconductors with no atom heavier than tellurium, r²SCAN's split-off energies were typically 5% under the measured ones (in Carrier and Wei, arXiv:cond-mat/0403409), while its gaps are usually too narrow, and its spin splittings have had only one test against measurement (Sakano et al., arXiv:1205.3005)."}, "notes": ["The bands, and so the gap, were made self-consistent with spin–orbit coupling, with no atom moved.", "Coordinates of k are in the reciprocal axes of the conventional cell.", "The remaining notes are on the crystal's structure and ground state.", "The gap in r²SCAN is typically 20 to 30% too narrow, by our tests."], "structure": {"cell": {"a": 6.54, "c": 8.301}, "sites": [["Rb", "2a", 0, 0, 0], ["Rb", "4d", 0, 0.5, 0.25], ["Tc", "2b", 0, 0, 0.5], ["H", "8i", 0.1033, 0.1033, 0.3334], ["H", "8i", 0.1819, 0.1819, 0.5501]], "relaxed_in": "r²SCAN", "starting_structure": "a calculated one from the Alexandria database"}, "values": {"r²SCAN_gap_without_the_coupling_eV": 2.53, "r²SCAN_gap_with_the_coupling_eV": 2.53, "valence_top_at": "Γ", "conduction_bottom_at": "near k = (0.04, 0, 1)", "valence_spin_splitting_meV": 0, "valence_spin_splitting_coefficient_α_eV_Å": "under 0.05", "conduction_spin_splitting_meV": 8, "conduction_spin_splitting_coefficient_α_eV_Å": 0.1}, "ground_state": {"method": "r²SCAN", "program": "dft", "energy_above_hull_meV_per_atom": 0, "magnetic_order": "none"}, "notes_on_the_results": {"notes": ["Without the coupling, neither edge is a threefold level that lies clear of the other bands, so no split-off energy is given.", "Spins at the valence edge: the band's two branches lie within 1 meV of each other. Near Γ they have no splitting that is linear in k, or one with a coefficient under 0.05 eV Å.", "Spins at the conduction edge: the band's two branches lie 8.3 meV apart. The edge lies 0.040 Å⁻¹ from the zone-boundary point k = (0, 0, 1), where time reversal makes them meet, and 1.5 meV lower than the band there. Near that point they part by 2αk, with a linear coefficient α of 0.10 eV Å across [0 0 1] and next to nothing along it. The spins turn the opposite way to k as k goes round the point, in Dresselhaus's pattern. Their component along any one axis makes up at most 50% of their squared length, with each direction of k weighted by its splitting squared. Rashba's pattern makes up 0% of the spins' squared length, with the same weights."]}, "run_times": {"this_property": ["r²SCAN+SOC single point with band energies (12 atoms, 75 k-points, with a search for the band edges over many further k-points): 10 s on 16 vCPUs (AMD EPYC)."]}}